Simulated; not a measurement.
{"formula": "La2CoAuC", "space_group": "P4/mmm", "property": "relaxed structure and formation energy", "method": {"name": "r²SCAN", "program": "dft", "known_error": "On magnetic metals in our tests, it missed measured formation enthalpies by 0.08 eV per atom and volumes by 2% on average. Its competing phases and elements may have used one too. Put on one zero, their energies agreed within 0.13 meV per atom in nine of ten, but about one magnetic run in fifty ended in another state."}, "notes": ["A learned potential took the relaxation's first steps, and DFT finished it. No distortion of lower symmetry was looked for, except any that an order of spins or orbitals brings, so the crystal may be unstable against one.", "The values with spin–orbit coupling rest on a further run, with no atom moved and the spins started along c. All the others leave it out.", "The hull is built from a list of measured and predicted phases of these elements, in the same method. Most of those were relaxed by a learned potential and then loosely by DFT, which in a few left the potential's cell as it was.", "In our tests the cohesive energies of 22 transition metals missed by 0.4 eV per atom on average, and a compound carries its elements' errors in proportion.", "The states at the Fermi level are averaged over about 0.1 eV.", "Our list of phases has no other structure of this formula, so none was compared.", "r²SCAN puts the magnetic metals Cr, Fe and Co too low in energy beside many of their compounds, so one that has been made can seem unstable, most of all where that element is among its competing phases. In our tests, the formation energies of CoSb, Co₂P, Zr₂Co, HfCo₂, FeGe, FeSi and Cr₃Si lay about 0.1 to 0.2 eV per atom above measured ones, but those of Pt's alloys with Cr or Fe (CrPt₃, FePt, FePt₃ and Fe₃Pt) lay about as far below.", "r²SCAN can give a metal moments that are too large, or that the real one lacks, and can choose the wrong order."], "structure": {"cell": {"a": 5.383, "c": 3.655}, "sites": [["La", "2e", 0, 0.5, 0.5], ["Co", "1a", 0, 0, 0], ["Au", "1c", 0.5, 0.5, 0], ["C", "1b", 0, 0, 0.5]], "relaxed_in": "r²SCAN", "before_relaxation": {"source": "a calculated one from the Alexandria database", "space_group": "P4/mmm", "cell": {"a": 5.367, "c": 3.669}, "sites": [["La", "2e", 0, 0.5, 0.5], ["Co", "1a", 0, 0, 0], ["Au", "1c", 0.5, 0.5, 0], ["C", "1b", 0, 0, 0.5]]}}, "values": {"formation_energy_eV_per_atom": -0.476, "energy_above_hull_meV_per_atom": 21, "cohesive_energy_eV_per_atom": 5.2, "band_gap_eV": 0.0, "states_at_fermi_level_per_eV_per_atom": 0.46, "unenhanced_sommerfeld_coefficient_mJ_per_K2_per_mol_of_atoms": 1.09, "density_g_per_cm3": 8.56, "volume_Å3_per_atom": 21.18, "magnetic_order": "antiferromagnetic", "kind_of_order_is_decided_in_this_method": true, "net_moment_μB_per_formula_unit": 0.0, "formation_energy_with_spin_orbit_eV_per_atom": -0.482, "band_gap_with_spin_orbit_eV": 0.0, "states_at_fermi_level_with_spin_orbit_per_eV_per_atom": 0.49, "dimensions_of_bonding": 3, "is_polar": false, "nearest_neighbours_Å": {"Co–C": 1.83, "La–C": 2.69, "La–Au": 3.25}, "neighbours": {"La": "2 C at 2.69 Å (180° apart), 4 Co at 3.25 Å, 4 Au at 3.25 Å and 6 La (2 at 3.66 and 4 at 3.81 Å)", "Co": "2 C at 1.83 Å (180° apart) and 8 La at 3.25 Å", "Au": "8 La at 3.25 Å", "C": "2 Co at 1.83 Å (180° apart) and 4 La at 2.69 Å [CCo₂La₄ octahedron]"}, "shortest_distances_of_other_pairs_Å": {"Co–Co": 3.66, "Au–Au": 3.66, "Co–Au": 3.81}, "lowest_mixture_of_other_formulas": [{"formula": "LaAu", "space_group": "Cmcm", "share_of_atoms": 0.4, "formation_energy_eV_per_atom": -0.9, "structure_is_from": "the Materials Project"}, {"formula": "LaCoC2", "space_group": "Cc", "share_of_atoms": 0.4, "formation_energy_eV_per_atom": -0.307, "structure_is_from": "the Materials Project"}, {"formula": "LaCo", "space_group": "P6_3/mmc", "share_of_atoms": 0.2, "formation_energy_eV_per_atom": -0.07, "structure_is_from": "our own calculations"}], "energy_above_that_mixture_meV_per_atom": 21}, "notes_on_the_results": {"notes": ["The formation energy is relative to double hcp La, ferromagnetic fcc Co (lower in r²SCAN than its usual form), fcc Au and graphite."]}, "run_times": {"relaxation_and_ground_state": ["The learned potential PET-OMat, first guess at the structure, which DFT may not use (5 atoms): 10 s on 4 vCPUs (AMD EPYC).", "r²SCAN single point, 12 runs: from 7 s (5 atoms, 384 k-points, light settings) to 43 s (10 atoms, 160 k-points, spin-polarised, light settings) on 4 vCPUs (AMD EPYC), summing to 3.6 min.", "r²SCAN single point, 3 runs (spin-polarised): from 11 s (10 atoms, 512 k-points) to 54 s (20 atoms, 256 k-points) on 16 vCPUs (AMD EPYC), summing to 87 s.", "r²SCAN relaxation, 4 runs (5 atoms, 350 k-points, spin-polarised): from 19 s (5 steps) to 32 s (4 steps) on 4 vCPUs, summing to 1.7 min.", "r²SCAN relaxation, 2 runs (spin-polarised, 5 steps): 13 s (10 atoms, 245 k-points) and 53 s (20 atoms, 105 k-points) on 16 vCPUs (AMD EPYC).", "r²SCAN single point with band energies (10 atoms, 512 k-points, bands at 123 k-points, spin-polarised): 23 s on 16 vCPUs (AMD EPYC).", "r²SCAN single point with density of states (10 atoms, 108 k-points, 864-point k-mesh for the density of states, spin-polarised): 15 s on 16 vCPUs (AMD EPYC).", "r²SCAN+SOC single point with density of states, 2 runs (10 atoms, 108 k-points, 864-point k-mesh for the density of states): 2.3 to 2.6 min each on 16 vCPUs (AMD EPYC).", "Together these used 2.5 vCPU-hours."]}}